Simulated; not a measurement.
{"formula": "La2N", "space_group": "P-3m1", "property": "one free layer's structure and bands, and the energy to peel it off the crystal", "method": {"name": "r²SCAN+rVV10", "program": "dft", "known_error": "In our tests its exfoliation energies lay within the wide scatter of measurements for three crystals and 35% under the one measurement for a fourth, and of gapless layers only graphene has been compared, whose work function it put 0.3 eV too low."}, "notes": ["Energies are for each Å² that the layer has in the crystal.", "The layer's values leave out spin–orbit coupling.", "The crystal's spins or orbitals distort it. The bulk structure given here averages that out, but the layer keeps it, and its strain and contacts are counted from the distorted crystal.", "The layer was relaxed with about 14 Å of vacuum between its images, keeping its symmetry, and wasn't tested for distortions or unstable vibrations. Its cell is converged to about 0.3% by its stress, with any steps made between relaxations in fixed cells.", "The space group and the ground state are the bulk crystal's, as are the sizes of the errors in the later notes, though their warnings about the method hold for the layer too."], "caution": "Some of these results are doubtful; see the notes after them.", "values": {"exfoliation_energy_meV_per_Å2": 85.8, "exfoliation_energy_meV_per_atom": 339, "layer_band_gap_eV": 0.0, "layer_states_at_fermi_level_per_eV_per_atom": 1.05, "layer_work_function_eV": 3.65, "layer_magnetic_order": null, "layer_thickness_between_outermost_nuclei_Å": 2.78, "layer_strain_when_freed_percent": {"least": -2.0, "greatest": -1.0}, "layer_spacing_in_the_crystal_Å": 6.57, "shortest_contact_between_layers_Å": 4.27}, "structure": {"free_layer": {"layer_group_in_its_standard_setting": "p-3m1", "cell": {"a": 3.642, "b": 3.642, "gamma": 120.0}, "columns": ["element", "x", "y", "height_Å"], "atoms": [["La", 0.3333, 0.6667, -1.391], ["La", 0.6667, 0.3333, 1.391], ["N", 0.0, 0.0, 0.0]], "relaxed_in": "r²SCAN+rVV10"}, "bulk_crystal": {"cell": {"a": 3.698, "c": 6.573}, "sites": [["La", "2d", "1/3", "2/3", 0.2146], ["N", "1a", 0, 0, 0]], "relaxed_in": "r²SCAN+rVV10", "starting_structure": "a calculated one from the Alexandria database"}}, "ground_state": {"method": "r²SCAN+rVV10", "program": "dft", "energy_above_hull_meV_per_atom": 45, "magnetic_order": "antiferromagnetic"}, "notes_on_the_results": {"notes": ["Those differ slightly, which adds to the error of any difference between the runs, and can by itself fail a check.", "The crystal's layers may have a better stacking, from which peeling would take more, but the search for it didn't settle.", "The crystal's moments died in the free layer, and its values are without them. But its runs passed through a lower state on the way, so it may well be magnetic, and no order is given.", "The shortest contact between the crystal's layers is La–La, which may be partly a chemical bond, unlike those in the van der Waals crystals of our tests.", "The remaining notes are on the crystal's structure and ground state.", "Another structure of this formula, one from Alexandria in space group R-3m, lies 18 meV per atom below the crystal.", "Only some starts reach its moments, and DFT often gives such a metal moments that the real one lacks, so this one's may not be real.", "In its magnetic order, a distortion strains the crystal by up to 0.9% and shifts atoms by up to 0.03 Å, which is averaged out in the structure that is given."]}, "run_times": {"this_property": ["r²SCAN+rVV10 single point, 34 runs (6 atoms, 1,350 k-points, spin-polarised): 35 s to 3.0 min each on 16 vCPUs, summing to 37 min.", "r²SCAN+rVV10 single point, 4 runs (6 atoms, 135 k-points, spin-polarised, cell with vacuum): 31 to 55 s each on 16 vCPUs (AMD EPYC), summing to 2.9 min.", "r²SCAN+rVV10 single point (3 atoms, 225 k-points, cell with vacuum): 6 s on 4 vCPUs (AMD EPYC).", "r²SCAN+rVV10 relaxation in a fixed cell, 10 runs (6 atoms, 135 k-points, cell with vacuum): from 26 s (3 steps) to 3.6 min (spin-polarised, 4 steps) on 16 vCPUs, summing to 26 min.", "r²SCAN+rVV10 single point with band energies (3 atoms, 225 k-points, bands at 138 k-points, cell with vacuum): 14 s on 4 vCPUs (AMD EPYC).", "Together these used 18 vCPU-hours."]}}